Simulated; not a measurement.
{"formula": "MgCo2Mn2O8", "space_group": "Imm2", "property": "infrared spectrum", "method": {"name": "r²SCAN+U (U = 2.3 eV on Co and 1.7 eV on Mn), from the harmonic vibrations at Γ and the Born charges, with those charges from Berry phases, and with the electronic permittivity in HSE06", "program": "dft", "known_error": "In our tests of r²SCAN on 200 measured infrared and Raman lines of 41 crystals, half of the frequencies were within 1.6% and nine in ten within 7%, soft ones worst, but no intensity was compared with a measurement; none of those tests was on a magnet."}, "notes": ["In our tests HSE06's electronic permittivity was 5% below the measured one in MnO, and 7 to 25% below PBEsol+U's in four oxides.", "By symmetry, the optical modes are 6A2, seen in Raman spectra alone; and 12A1 + 9B1 + 9B2, seen in both Raman and infrared spectra.", "Only a few kinds of bond are examined in naming a mode's motion, so it may also stretch others.", "The lines are at their harmonic, transverse frequencies. Stability away from Γ wasn't calculated. Intensities are areas, averaged over directions and for a mole of the formula as it's written. A relative one has the largest as 100, and is null where symmetry forbids the line. Brackets give the direction of the field that is absorbed. Only the main shares of the kinetic energy are given.", "The remaining notes are on the crystal's structure and ground state.", "In our tests on oxides, the gap in r²SCAN with a U missed measured ones by 0.5 eV on average, and was about as often too wide as too narrow.", "r²SCAN+U can choose the wrong magnetic order, or give one to a crystal that really has none."], "caution": "The crystal's structure or ground state is in some doubt; see the notes after the results.", "structure": {"cell": {"a": 5.72, "b": 5.749, "c": 8.046}, "sites": [["Mg", "2a", 0, 0, 0], ["Co", "4c", 0.2471, 0, 0.3799], ["Mn", "4d", 0, 0.2448, 0.6246], ["O", "4c", 0.219, 0, 0.6161], ["O", "4c", 0.2774, 0, 0.1394], ["O", "4d", 0, 0.219, 0.3942], ["O", "4d", 0, 0.2783, 0.8641]], "relaxed_in": "r²SCAN+U (U = 2.3 eV on Co and 1.7 eV on Mn)", "starting_structure": "a calculated one from the Materials Project"}, "values": {"infrared_active_lines": 30, "strongest_line_cm-1": 478, "its_intensity_km_per_mol": 1639, "total_intensity_km_per_mol": 9061, "highest_polar_longitudinal_frequency_cm-1": 739, "lines": [{"frequency_cm-1": 210, "symmetry": "A2", "relative_intensity": null, "raman_active": true, "kinetic_energy": "Mn 47%, Co 29%, O 23%"}, {"frequency_cm-1": 213, "symmetry": "B2 (∥ b)", "relative_intensity": 1, "raman_active": true, "kinetic_energy": "Mn 59%, O 21%, Co 20%"}, {"frequency_cm-1": 216, "symmetry": "B1 (∥ a)", "relative_intensity": 0, "raman_active": true, "kinetic_energy": "Co 55%, O 27%, Mn 18%"}, {"frequency_cm-1": 274, "symmetry": "B2 (∥ b)", "relative_intensity": 3, "raman_active": true, "kinetic_energy": "Mg 45%, Mn 38%, O 16%"}, {"frequency_cm-1": 281, "symmetry": "B1 (∥ a)", "relative_intensity": 3, "raman_active": true, "kinetic_energy": "Mg 48%, Co 30%, O 20%"}, {"frequency_cm-1": 288, "symmetry": "A1 (∥ c)", "relative_intensity": 0, "raman_active": true, "kinetic_energy": "Mg 58%, O 17%"}, {"frequency_cm-1": 331, "symmetry": "A2", "relative_intensity": null, "raman_active": true, "kinetic_energy": "Co 47%, Mn 46%"}, {"frequency_cm-1": 343, "symmetry": "A1 (∥ c)", "relative_intensity": 11, "raman_active": true, "kinetic_energy": "Co 56%, Mn 39%"}, {"frequency_cm-1": 370, "symmetry": "B2 (∥ b)", "relative_intensity": 20, "raman_active": true, "kinetic_energy": "Mn 31%, O 29%, Mg 26%"}, {"frequency_cm-1": 374, "symmetry": "B1 (∥ a)", "relative_intensity": 2, "raman_active": true, "kinetic_energy": "O 31%, Co 26%, Mg 25%"}, {"frequency_cm-1": 390, "symmetry": "A1 (∥ c)", "relative_intensity": 6, "raman_active": true, "kinetic_energy": "Mn 36%, O 27%, Co 25%"}, {"frequency_cm-1": 444, "symmetry": "B1 (∥ a)", "relative_intensity": 1, "raman_active": true, "kinetic_energy": "O 98%", "motion": "stretches Co–O"}, {"frequency_cm-1": 448, "symmetry": "B2 (∥ b)", "relative_intensity": 41, "raman_active": true, "kinetic_energy": "O 90%", "motion": "stretches Mn–O"}, {"frequency_cm-1": 455, "symmetry": "A2", "relative_intensity": null, "raman_active": true, "kinetic_energy": "O 97%", "motion": "stretches Mn–O and Co–O"}, {"frequency_cm-1": 478, "symmetry": "B2 (∥ b)", "relative_intensity": 100, "raman_active": true, "kinetic_energy": "O 87%", "motion": "stretches Mn–O"}, {"frequency_cm-1": 488, "symmetry": "B1 (∥ a)", "relative_intensity": 56, "raman_active": true, "kinetic_energy": "O 72%, Co 23%", "motion": "stretches Co–O"}, {"frequency_cm-1": 489, "symmetry": "A1 (∥ c)", "relative_intensity": 40, "raman_active": true, "kinetic_energy": "O 84%", "motion": "stretches Co–O"}, {"frequency_cm-1": 493, "symmetry": "A2", "relative_intensity": null, "raman_active": true, "kinetic_energy": "O 100%", "motion": "stretches Co–O and Mn–O"}, {"frequency_cm-1": 494, "symmetry": "A1 (∥ c)", "relative_intensity": 9, "raman_active": true, "kinetic_energy": "Mn 53%, Co 30%, O 17%"}, {"frequency_cm-1": 498, "symmetry": "A1 (∥ c)", "relative_intensity": 75, "raman_active": true, "kinetic_energy": "O 87%", "motion": "stretches Mn–O and Co–O"}, {"frequency_cm-1": 511, "symmetry": "A2", "relative_intensity": null, "raman_active": true, "kinetic_energy": "O 80%", "motion": "stretches Mn–O"}, {"frequency_cm-1": 521, "symmetry": "B2 (∥ b)", "relative_intensity": 54, "raman_active": true, "kinetic_energy": "O 77%, Co 18%", "motion": "stretches Mn–O and Co–O"}, {"frequency_cm-1": 523, "symmetry": "A2", "relative_intensity": null, "raman_active": true, "kinetic_energy": "O 93%", "motion": "stretches Co–O"}, {"frequency_cm-1": 523, "symmetry": "A1 (∥ c)", "relative_intensity": 0, "raman_active": true, "kinetic_energy": "O 86%", "motion": "stretches Co–O"}, {"frequency_cm-1": 528, "symmetry": "B1 (∥ a)", "relative_intensity": 32, "raman_active": true, "kinetic_energy": "O 74%, Co 23%", "motion": "stretches Co–O"}, {"frequency_cm-1": 546, "symmetry": "B2 (∥ b)", "relative_intensity": 2, "raman_active": true, "kinetic_energy": "O 74%"}, {"frequency_cm-1": 555, "symmetry": "B1 (∥ a)", "relative_intensity": 14, "raman_active": true, "kinetic_energy": "O 75%"}, {"frequency_cm-1": 564, "symmetry": "A1 (∥ c)", "relative_intensity": 6, "raman_active": true, "kinetic_energy": "O 85%", "motion": "stretches Mn–O"}, {"frequency_cm-1": 591, "symmetry": "B1 (∥ a)", "relative_intensity": 1, "raman_active": true, "kinetic_energy": "O 91%", "motion": "stretches Co–O"}, {"frequency_cm-1": 598, "symmetry": "A1 (∥ c)", "relative_intensity": 5, "raman_active": true, "kinetic_energy": "O 89%"}, {"frequency_cm-1": 622, "symmetry": "B2 (∥ b)", "relative_intensity": 3, "raman_active": true, "kinetic_energy": "O 92%", "motion": "stretches Mn–O"}, {"frequency_cm-1": 638, "symmetry": "A1 (∥ c)", "relative_intensity": 7, "raman_active": true, "kinetic_energy": "O 92%", "motion": "stretches Mn–O"}, {"frequency_cm-1": 670, "symmetry": "B1 (∥ a)", "relative_intensity": 26, "raman_active": true, "kinetic_energy": "O 79%", "motion": "stretches Mn–O"}, {"frequency_cm-1": 681, "symmetry": "A1 (∥ c)", "relative_intensity": 24, "raman_active": true, "kinetic_energy": "O 80%"}, {"frequency_cm-1": 682, "symmetry": "B2 (∥ b)", "relative_intensity": 12, "raman_active": true, "kinetic_energy": "O 81%"}, {"frequency_cm-1": 713, "symmetry": "A1 (∥ c)", "relative_intensity": 0, "raman_active": true, "kinetic_energy": "O 99%"}]}, "ground_state": {"method": "r²SCAN+U", "program": "dft", "energy_above_hull_meV_per_atom": 31, "magnetic_order": "antiferromagnetic"}, "notes_on_the_results": {"notes": ["The Born charges, as means over directions and each element's atoms, are 2.17 for Mg, 2.31 for Co, 3.95 for Mn and −1.84 for O. A line's dipole needn't follow from the mean Born charges, since their principal values run from 1.10 to 4.32 for Co, from 2.22 to 6.85 for Mn and from −2.91 to −0.64 for O.", "The remaining notes are on the crystal's structure and ground state.", "Learned potentials relaxed some other structures of this formula and put them higher, and DFT didn't calculate them, so one may still be lower."]}, "run_times": {"this_property": ["r²SCAN+U finite-difference Γ-point phonons with their ground state (26 atoms, 72 k-points, spin-polarised): 42 min on 16 vCPUs (Intel Xeon).", "r²SCAN+U single point with Berry-phase polarisation, 28 runs (26 atoms, 100 k-points, spin-polarised): 18 s to 3.6 min each on 16 vCPUs, summing to 42 min.", "HSE06 single point (26 atoms, 3×3×3 k-mesh, spin-polarised): 3.0 min on 16 vCPUs (AMD EPYC).", "HSE06 DFPT permittivity and Born charges with their ground state (26 atoms, 3×3×3 k-mesh, further k-points of its own for the field's response, spin-polarised): 9.4 min on 32 vCPUs (Intel Xeon).", "Together these used 28 vCPU-hours."]}}